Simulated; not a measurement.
{"formula": "PdAu5Zn4", "space_group": "P4/mmm", "property": "orbital make-up of the electronic states", "method": {"name": "r²SCAN, with Löwdin's projections of the states", "program": "our DFT code", "known_error": "In our tests on 61 crystals, our DFT code and VASP agreed within 0.05 eV on a centre and 1 point on a share nine times in ten, but another choice of orbitals often changes a share by 10 to 60% of itself, and typically moves a centre by 0.1 eV, or by 0.3 for an early metal's d and 0.7 for a metal's p."}, "notes": ["Our DFT code projects the states on free atoms' orbitals, made orthogonal by Löwdin's method, and our own script averages over energy, so counts and shares are approximate.", "A shell's centre is the mean energy of the middle 80% of its filled states, over all its element's atoms, and its marks are the means around their 10% and 90% points. Its count includes its share of the bonds, so a formally empty shell has one too.", "In our tests against measurement (in arXiv:1505.05245 and arXiv:2007.11150), r²SCAN put the d states of Zn and Cd 1.6 to 3.2 eV too high.", "Energies are from the Fermi level, and states are counted down to −12 eV, or −17 for Zn 3d. A shell may have gaps between its marks, so its centre is a mean and needn't be a level. Weight in a distant band can pull a mark far out, and the centre too.", "Densities of states are of both spins, and are converged to about 5%, except beside narrow peaks and in dips. Those at the Fermi level are averaged over about 0.1 eV, so beside a steep edge they take in its tail.", "These states are calculated without spin–orbit coupling, which would split Au 5d."], "caution": "Some of these results are doubtful; see the notes after them.", "structure": {"cell": {"a": 3.152, "c": 15.802}, "sites": [["Pd", "1a", 0, 0, 0], ["Au", "1d", 0.5, 0.5, 0.5], ["Au", "2h", 0.5, 0.5, 0.1076], ["Au", "2h", 0.5, 0.5, 0.3019], ["Zn", "2g", 0, 0, 0.1999], ["Zn", "2g", 0, 0, 0.4009]], "relaxed_in": "r²SCAN", "starting_structure": "a calculated one from the Alexandria database"}, "values": {"filled_shells": {"Pd 4d": {"electrons_per_atom": 9.5, "centre_eV": -2.31, "lower_mark_eV": -5.1, "upper_mark_eV": -1.1}, "Au 5d": {"electrons_per_atom": 9.8, "centre_eV": -4.97, "lower_mark_eV": -6.9, "upper_mark_eV": -3.2}, "Zn 3d": {"electrons_per_atom": 10.0, "centre_eV": -7.89, "lower_mark_eV": -8.3, "upper_mark_eV": -6.7}}, "states_at_the_fermi_level_per_eV_per_atom": 0.28, "mean_states_per_eV_per_atom_in_ranges_from_the_fermi_level": {"−1.5 to 0 eV": 0.43, "−0.3 to 0 eV": 0.29, "0 to 0.3 eV": 0.26, "0 to 1.5 eV": 0.24}, "shares_at_the_fermi_level_percent": {"Pd 4d": 14, "Au 5d": 12, "Zn 3d": 1, "the rest": 74}, "states_at_the_fermi_level_per_eV_per_atom_of_its_element": {"Pd 4d": 0.39, "Au 5d": 0.064, "Zn 3d": 0.005}}, "ground_state": {"method": "r²SCAN", "program": "our DFT code", "energy_above_hull_meV_per_atom": 56, "magnetic_order": "none"}, "notes_on_the_results": {"notes": ["Within 1.5 eV of the Fermi level the density of states, per eV and atom and averaged over about 0.1 eV, is highest (0.91) at the lower end of that range. Within 1.5 eV of the Fermi level it is lowest (0.22) at +1.15 eV.", "The rest of the states lies in shells that aren't named, such as most elements' outer s, or in no orbital, as between the atoms. At the Fermi level it is so large that the named shells are a poor description. Most metals' empty p shells aren't projected on, so their neighbours' counts and shares take in part of that weight."]}, "run_times": {"this_property": ["Our DFT code, r²SCAN single point with density of states (10 atoms, 363 k-points, 2,205-point k-mesh for the density of states): 12 s on 16 vCPUs (AMD EPYC)."]}}